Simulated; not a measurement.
{"formula": "La3Ni2Sn4", "space_group": "C2/m", "property": "optical response and colour of a metal", "method": {"name": "r²SCAN", "program": "dft", "known_error": "In our tests on 21 metals, its reflectance near 633 nm missed the measured one by 4 percentage points in the median, but by 19 to 28 in copper, TiN and AuAl₂, and in an earlier test by 38 in VN."}, "notes": ["The spectrum is that of independent particles, without local fields or spin–orbit coupling. The free electrons' damping isn't calculated, but taken as 0.1 eV. The transitions between bands are smeared by 0.1 eV, and their lifetimes, which would smooth peaks and dips, are left out.", "A reflectance is a flat surface's at normal incidence, and the colour is that of its mirror reflection in daylight. They and ε are means over polarisations. The film is free-standing and has that mean ε, and the sunlight is AM1.5G. The sphere is far smaller than the wavelength, and a value for a range is a mean over photon energy.", "r²SCAN misplaces the f levels of La, so the transitions from or to them are unreliable.", "The lowest plasmon is taken as the first energy at which ε₁ rises through zero with an ε₂ under 2, or under 5 if that zero is sharp. The strongest peak of energy loss can lie far higher. Over 8 eV ε₁ often grazes zero, so the plasmon can be many eV wide, and another zero could have counted. Its energy hasn't been tested against measurement."], "structure": {"cell": {"a": 11.848, "b": 4.575, "c": 8.898, "beta": 100.49}, "sites": [["La", "2a", 0, 0, 0], ["La", "4i", 0.3478, 0, 0.342], ["Ni", "4i", 0.4056, 0, 0.7215], ["Sn", "4i", 0.0688, 0, 0.3789], ["Sn", "4i", 0.2789, 0, 0.9151]], "relaxed_in": "r²SCAN", "starting_structure": "a calculated one from the Alexandria database"}, "values": {"unscreened_plasma_energy_of_free_electrons_eV": 2.25, "least_unscreened_plasma_energy_over_polarisations_eV": 1.59, "polarisation_of_plasmon_and_onset": "in the direction in which the crystal conducts best", "lowest_plasmon_eV": 12.77, "interband_onset_eV": null, "reflectance_percent": {"450 nm": 43, "550 nm": 43, "633 nm": 44, "650 nm": 44}, "permittivity_at_633_nm": {"ε1": 4.3, "ε2": 14}, "interband_ε2": {"0.5 eV": 39, "0.75 eV": 33, "1 eV": 28, "1.25 eV": 21, "1.5 eV": 16, "2 eV": 14, "3 eV": 10, "5 eV": 8.9}, "colour_CIELAB": {"L*": 72, "a*": -1, "b*": 1, "C*": 2}, "sunlight_absorbed_by_an_opaque_piece_percent": 52, "daylight_through_a_10_nm_film_percent": 31, "width_of_hyperbolic_range_eV": 0.0, "absorption_of_a_small_sphere_in_water_um2_per_um3": {"400 to 700 nm": 16, "700 to 1350 nm": 6.7}, "mean_interband_ε2_from_800_to_2500_nm": 27}, "ground_state": {"method": "r²SCAN", "program": "dft", "energy_above_hull_meV_per_atom": 32, "magnetic_order": "none"}, "notes_on_the_results": {"notes": ["The free electrons' plasma energy is 2.25 eV (2.8 at 15° from a, 2.2 along b and 1.6 at 26° from c). The plasmon is given for light polarised in the direction in which the crystal conducts best. That polarisation's ε₁ first rises through zero at 0.68 eV, but with an ε₂ of 30 that is too damped to count as a plasmon. The lowest zero that is sharp, or has little loss, is the plasmon at 12.77 eV.", "Up to 8 eV, the mean ε₂ of the transitions between bands has a local peak of 13 at 4.0 eV. For light polarised in the direction in which the crystal conducts best, the ε₂ of the transitions between bands is already over 1 at 0.3 eV, the lowest energy that is looked at, so no onset is given. A clear window, in which it stays under 1 just above the plasmon, is looked for only where the plasmon lies under 5 eV.", "At 633 nm, depending on the polarisation, the reflectance runs from 41 to 46%, a contrast of 5 points.", "The absorption of a small sphere of it in water has no strong, clear peak between 0.5 and 5 eV, but rises to 57 μm² per μm³ by 5 eV. The sphere's plasmon needs ε₁ near −3.5 and a small ε₂.", "From 0.96 eV to 1.70 eV, ε₁ is negative for one polarisation and positive for another, and that is the widest of several such stretches. But to count as hyperbolic it has to be larger in size than ε₂ in both, and no such range is 0.05 eV wide. Within that stretch it comes nearest at 1.52 eV, where ε is −5.0 + 20i at 31° from c and 6.8 + 13i at 42° from a."]}, "run_times": {"this_property": ["r²SCAN single point with independent-particle optics (9 atoms, 240 k-points, 175 bands, k·p interpolation between the k-points): 5.8 min on 4 vCPUs (Intel Xeon)."]}}